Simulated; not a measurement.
{"material": "amorphous SiO₂/largely crystalline HfO₂ with an oxide layer of 75% Ta and 25% Lu", "family": "dipole layers between amorphous silica and largely crystalline hafnia", "design": {"dopant": "Lu", "codopant": "Ta", "share": 75}, "added_cations_1e14_per_cm2": {"Lu": 1.81, "Ta": 5.44}, "method": "Learned potentials made this structure. NEP89 quenched the two films, and PET-MAD relaxed them, and then, with every mass set to 25 u, melted the middle of the stack at 5000 K, held it at 3200 K for 4.5 ps, cooled it to 1400 K in 9 ps and then to 100 K, and relaxed it. r²SCAN at 500 eV (PAW, Γ point, dipole correction) then relaxed it for up to 12 steps, towards 0.12 eV/Å. Atoms tagged 0 stayed where the potentials put them, and those tagged 2 moved as one body. The undoped stacks' and crystalline oxides' values were calculated beforehand in the DFT code, with the same PAW files. A threshold shift is the vacuum step of a blank, which is the same stack with a layer of HfO₂, less this stack's.", "check_against_measurements": "This method missed its check: for six elements, differences between mean shifts were 0.32 V off, where 0.25 was allowed and predicting no change gives 0.44. That supports a large change's direction, and not its size. The other quantities are unchecked. No measured shift was compared for Lu.", "limits": "There is no silicon channel, gate metal or fixed charge, and the layer was put at the interface by hand. The potentials have no explicit long-range electrostatics. PET-MAD's energies favour large dipoles more than r²SCAN's do, so it probably exaggerates differences between layers. The slab's free faces can set its gap. The melt's height is fixed by an assumed volume for each oxide, which the added thickness mostly repeats.", "note": "This is one small glass. Its step scatters from glass to glass by 0.6 to 1.2 V, depending on the layer, so only the mean of many is a prediction. A state's shares are as the DFT code divides it among the atoms, and another division would give other shares.", "zero_of_the_shifts": "The blank only adds HfO₂ to HfO₂, which should shift nothing, yet its vacuum step lies 0.26 ± 0.05 V from that of the stack with no layer, for an unknown cause. So the zero of these shifts is unsure by about that much, and those from the blank were mostly more negative than the measured ones.", "threshold_shift_of_all_cells_V": {"mean": 0.035, "standard_error": 0.078, "cells": 127, "mean_from_the_stack_with_no_layer": 0.296}, "r2SCAN": {"vacuum_step_hafnia_less_silica_eV": -1.398, "slab_gap_eV": 3.534, "highest_filled_state_shares": {"O": 0.92, "Si": 0.02, "Hf": 0.0, "Ta": 0.0, "Lu": 0.06}, "lowest_empty_state_shares": {"O": 0.35, "Si": 0.0, "Hf": 0.05, "Ta": 0.59, "Lu": 0.01}, "threshold_shift_V": -0.161, "largest_force_left_eV_per_angstrom": 0.108, "dopants": {"Lu": {"effective_coordination_number": 5.16, "oxygen_bond_angstrom": 2.235, "share_of_its_oxygens_on_Si": 0.33, "share_of_its_oxygens_on_Hf": 0.25}, "Ta": {"effective_coordination_number": 4.8, "oxygen_bond_angstrom": 1.922, "share_of_its_oxygens_on_Si": 0.04, "share_of_its_oxygens_on_Hf": 0.58}}, "Si_O_Si_bridges": 46, "oxygens_on_one_Si": 4, "O_O_bonds": 0}, "structure_from_the_learned_potentials": {"cell_angstrom": [10.5, 10.5, 30.0], "elements": "O O Si O O O O Si Si O O Si O O O Si O O Si Si Si O O Si O O O Si O O Si Si O O O O O Si Si O O O Si Si O O Si O O Si O O O O O O O O O Si O Si Si O O O O Si Si O O Si O Hf O Hf O Hf Hf O O Hf Hf O O O O Hf O O O O O O O Hf O Hf O Hf O Hf O O Hf O O Hf O O O Hf O Hf O O O O O Hf O O O Hf O O O O Hf Hf O Hf Hf Hf O O O Hf O O O O O Hf O Ta O O O Ta O O Lu Lu O O Ta O O O O O O Ta O O O Ta O Ta", "tags": "01110100010100111001001000001100110001001010111011101010000110101111011111221112112122221122211211111212211122222222111112111212122112122221122211111111111111111111111111", "positions_angstrom": [[2.293, 9.936, 7.365], [7.872, 0.528, 10.109], [5.017, 7.267, 12.276], [2.886, 5.069, 11.127], [10.026, 10.475, 7.57], [9.055, 6.313, 12.423], [7.614, 9.796, 6.261], [3.198, 8.731, 6.771], [0.568, 2.601, 8.838], [3.588, 0.885, 12.513], [9.346, 1.275, 5.473], [3.163, 9.818, 12.734], [1.461, 1.271, 8.846], [9.196, 4.045, 5.605], [5.558, 2.753, 12.098], [6.588, 6.148, 9.936], [6.504, 7.229, 12.995], [6.15, 9.936, 8.417], [1.002, 10.329, 8.264], [6.889, 3.632, 11.827], [3.392, 6.002, 7.647], [3.493, 7.612, 7.923], [7.123, 4.609, 13.104], [0.441, 7.893, 5.97], [5.853, 1.203, 6.455], [0.282, 7.858, 7.612], [1.754, 5.787, 7.713], [6.083, 5.442, 6.912], [7.988, 6.97, 10.168], [5.265, 0.485, 10.732], [0.398, 6.431, 8.422], [9.341, 2.633, 6.394], [6.768, 4.623, 10.526], [3.636, 2.637, 10.389], [2.081, 8.043, 5.698], [0.166, 2.857, 7.296], [4.703, 9.292, 6.289], [3.011, 4.059, 9.896], [6.062, 10.117, 6.8], [10.09, 9.16, 5.389], [1.725, 9.602, 12.021], [6.029, 2.026, 8.916], [2.692, 5.34, 12.746], [9.2, 10.286, 6.165], [0.797, 9.473, 9.622], [1.486, 3.777, 9.414], [0.372, 9.714, 11.16], [9.614, 5.577, 7.827], [10.086, 0.614, 11.475], [4.478, 1.732, 11.44], [9.718, 2.478, 9.709], [6.267, 6.156, 8.355], [9.883, 3.296, 14.49], [4.55, 5.86, 6.446], [4.096, 6.187, 13.031], [10.116, 6.56, 5.458], [7.469, 5.895, 6.139], [5.995, 3.833, 6.916], [8.076, 2.392, 7.374], [6.352, 0.565, 9.56], [4.301, 8.735, 12.312], [9.087, 5.544, 6.25], [8.95, 1.552, 10.776], [3.85, 4.76, 8.616], [9.814, 8.532, 11.507], [1.442, 6.317, 13.023], [5.373, 6.888, 10.721], [9.387, 7.068, 10.98], [6.465, 2.39, 7.398], [8.135, 2.588, 11.723], [0.112, 6.538, 10.014], [7.645, 6.126, 13.331], [1.286, 2.971, 19.309], [8.133, 0.819, 20.438], [4.674, 0.62, 22.601], [8.166, 1.882, 24.18], [1.161, 10.248, 19.327], [1.098, 6.159, 20.471], [9.806, 3.52, 19.185], [6.412, 3.033, 24.609], [9.86, 6.784, 16.717], [6.471, 8.458, 18.882], [9.912, 4.467, 23.078], [9.851, 4.721, 20.963], [4.673, 5.869, 22.596], [9.919, 0.591, 24.554], [1.163, 0.625, 22.597], [4.668, 7.129, 24.178], [5.117, 0.941, 15.927], [8.041, 4.916, 18.848], [9.922, 8.282, 24.607], [8.169, 8.598, 22.794], [4.671, 8.596, 22.789], [6.555, 4.744, 20.988], [1.243, 7.685, 18.785], [4.667, 1.882, 24.18], [6.406, 9.978, 20.903], [4.562, 6.254, 20.484], [6.432, 2.071, 20.79], [6.509, 3.547, 19.378], [1.123, 0.949, 15.396], [1.164, 1.882, 24.179], [2.797, 9.968, 17.194], [1.163, 3.349, 22.788], [1.165, 7.132, 24.174], [9.892, 1.987, 20.603], [0.203, 5.376, 18.76], [7.9, 6.282, 16.908], [6.423, 0.591, 24.552], [4.666, 3.343, 22.786], [2.915, 5.84, 24.54], [9.919, 9.719, 23.081], [8.162, 5.875, 22.597], [2.914, 4.462, 23.075], [8.163, 3.348, 22.79], [1.158, 5.873, 22.594], [4.488, 7.768, 19.101], [2.837, 4.764, 20.765], [8.115, 9.98, 18.899], [9.923, 8.908, 19.271], [2.774, 7.334, 20.767], [2.916, 8.28, 24.606], [10.335, 9.648, 17.225], [4.843, 0.837, 20.53], [9.98, 7.355, 20.737], [6.417, 5.84, 24.553], [8.317, 1.035, 15.713], [6.416, 8.281, 24.611], [2.855, 8.894, 19.32], [6.422, 9.715, 23.083], [8.174, 0.624, 22.599], [1.28, 1.236, 20.577], [8.245, 6.182, 20.485], [6.415, 4.466, 23.08], [3.182, 2.088, 20.438], [9.914, 3.033, 24.607], [2.916, 0.59, 24.548], [8.168, 7.129, 24.182], [2.915, 3.031, 24.605], [4.787, 10.241, 18.754], [9.706, 9.961, 20.966], [1.168, 8.599, 22.784], [9.913, 5.841, 24.55], [2.919, 9.715, 23.08], [2.585, 3.957, 13.583], [4.091, 0.999, 17.31], [3.115, 10.051, 20.954], [2.839, 9.577, 14.312], [8.088, 2.331, 18.895], [3.148, 3.586, 18.958], [1.673, 7.703, 16.045], [7.625, 4.258, 16.338], [1.519, 3.12, 15.151], [0.02, 6.764, 14.426], [4.912, 2.3, 18.659], [6.459, 7.236, 20.523], [1.14, 6.23, 17.205], [2.909, 2.564, 17.17], [1.055, 5.138, 15.696], [6.225, 7.001, 17.539], [8.38, 7.492, 18.813], [2.574, 5.153, 18.018], [7.747, 8.586, 16.302], [9.019, 9.774, 15.931], [10.131, 3.026, 17.167], [10.25, 9.045, 14.666], [4.797, 4.736, 19.126], [1.589, 9.692, 15.691], [8.268, 6.349, 14.788], [8.822, 2.894, 15.889]]}, "structure_after_r2SCAN": {"cell_angstrom": [10.5, 10.5, 30.0], "elements": "O O Si O O O O Si Si O O Si O O O Si O O Si Si Si O O Si O O O Si O O Si Si O O O O O Si Si O O O Si Si O O Si O O Si O O O O O O O O O Si O Si Si O O O O Si Si O O Si O Hf O Hf O Hf Hf O O Hf Hf O O O O Hf O O O O O O O Hf O Hf O Hf O Hf O O Hf O O Hf O O O Hf O Hf O O O O O Hf O O O Hf O O O O Hf Hf O Hf Hf Hf O O O Hf O O O O O Hf O Ta O O O Ta O O Lu Lu O O Ta O O O O O O Ta O O O Ta O Ta", "tags": "01110100010100111001001000001100110001001010111011101010000110101111011111221112112122221122211211111212211122222222111112111212122112122221122211111111111111111111111111", "positions_angstrom": [[2.293, 9.936, 7.365], [7.914, 0.534, 10.086], [5.112, 7.315, 12.249], [2.936, 5.112, 11.084], [10.026, 10.475, 7.57], [9.124, 6.295, 12.378], [7.614, 9.796, 6.261], [3.198, 8.731, 6.771], [0.568, 2.601, 8.838], [3.639, 0.95, 12.463], [9.346, 1.275, 5.473], [3.26, 9.88, 12.676], [1.461, 1.271, 8.846], [9.196, 4.045, 5.605], [5.604, 2.826, 12.075], [6.656, 6.18, 9.923], [6.6, 7.258, 12.965], [6.15, 9.936, 8.417], [1.002, 10.329, 8.264], [6.96, 3.675, 11.842], [3.392, 6.002, 7.647], [3.493, 7.612, 7.923], [7.207, 4.637, 13.135], [0.441, 7.893, 5.97], [5.853, 1.203, 6.455], [0.282, 7.858, 7.612], [1.754, 5.787, 7.713], [6.083, 5.442, 6.912], [8.048, 7.027, 10.13], [5.336, 0.517, 10.752], [0.398, 6.431, 8.422], [9.341, 2.633, 6.394], [6.872, 4.673, 10.543], [3.676, 2.656, 10.359], [2.081, 8.043, 5.698], [0.166, 2.857, 7.296], [4.703, 9.292, 6.289], [3.021, 4.064, 9.886], [6.062, 10.117, 6.8], [10.09, 9.16, 5.389], [1.811, 9.63, 11.994], [6.029, 2.026, 8.916], [2.792, 5.404, 12.698], [9.2, 10.286, 6.165], [0.806, 9.474, 9.622], [1.493, 3.77, 9.423], [0.43, 9.728, 11.17], [9.614, 5.577, 7.827], [10.118, 0.615, 11.484], [4.544, 1.789, 11.412], [9.726, 2.488, 9.715], [6.267, 6.156, 8.355], [10.016, 3.631, 14.51], [4.55, 5.86, 6.446], [4.202, 6.222, 12.991], [10.116, 6.56, 5.458], [7.469, 5.895, 6.139], [5.995, 3.833, 6.916], [8.076, 2.392, 7.374], [6.388, 0.571, 9.553], [4.393, 8.782, 12.281], [9.087, 5.544, 6.25], [8.978, 1.552, 10.784], [3.85, 4.76, 8.616], [9.893, 8.529, 11.546], [1.557, 6.399, 12.973], [5.447, 6.936, 10.695], [9.436, 7.088, 10.966], [6.465, 2.39, 7.398], [8.172, 2.588, 11.742], [0.155, 6.538, 10.014], [7.743, 6.16, 13.322], [1.586, 3.286, 19.244], [8.431, 1.173, 20.371], [4.971, 1.022, 22.538], [8.463, 2.284, 24.117], [1.452, 10.588, 19.24], [1.399, 6.519, 20.418], [10.114, 3.852, 19.145], [6.709, 3.435, 24.546], [10.104, 6.921, 16.627], [6.763, 8.785, 18.793], [10.209, 4.87, 23.015], [10.142, 5.09, 20.908], [4.97, 6.272, 22.533], [10.216, 0.993, 24.492], [1.46, 1.027, 22.534], [4.965, 7.531, 24.115], [5.369, 1.257, 15.814], [8.363, 5.256, 18.798], [10.218, 8.685, 24.544], [8.466, 9.0, 22.731], [4.968, 8.999, 22.726], [6.86, 5.11, 20.908], [1.535, 7.995, 18.724], [4.964, 2.284, 24.118], [6.703, 10.362, 20.858], [4.854, 6.612, 20.415], [6.716, 2.443, 20.698], [6.803, 3.901, 19.29], [1.237, 1.147, 15.365], [1.46, 2.285, 24.116], [3.088, 10.268, 17.117], [1.46, 3.751, 22.725], [1.462, 7.535, 24.111], [10.194, 2.344, 20.559], [0.535, 5.687, 18.728], [8.134, 6.515, 16.882], [6.72, 0.994, 24.489], [4.963, 3.746, 22.723], [3.212, 6.242, 24.477], [10.216, 10.122, 23.018], [8.459, 6.277, 22.534], [3.211, 4.865, 23.012], [8.46, 3.75, 22.727], [1.454, 6.275, 22.531], [4.772, 8.112, 19.033], [3.11, 5.139, 20.693], [8.405, 10.313, 18.843], [10.213, 9.238, 19.214], [3.068, 7.711, 20.724], [3.213, 8.682, 24.543], [10.596, 9.865, 17.158], [5.143, 1.193, 20.462], [10.271, 7.719, 20.679], [6.714, 6.242, 24.49], [8.56, 1.292, 15.695], [6.713, 8.684, 24.548], [3.133, 9.223, 19.271], [6.719, 10.117, 23.02], [8.471, 1.027, 22.536], [1.58, 1.571, 20.502], [8.54, 6.543, 20.426], [6.712, 4.869, 23.017], [3.493, 2.455, 20.386], [10.211, 3.436, 24.544], [3.213, 0.993, 24.485], [8.465, 7.532, 24.119], [3.212, 3.434, 24.542], [5.107, 10.587, 18.68], [10.022, 10.339, 20.897], [1.465, 9.002, 22.721], [10.21, 6.243, 24.487], [3.216, 10.118, 23.018], [2.7, 4.022, 13.525], [4.386, 1.298, 17.226], [3.395, 10.43, 20.88], [3.02, 9.739, 14.274], [8.389, 2.661, 18.831], [3.447, 3.888, 18.87], [1.914, 7.959, 16.015], [7.767, 4.458, 16.43], [1.664, 3.318, 15.17], [0.156, 6.908, 14.371], [5.196, 2.645, 18.551], [6.752, 7.6, 20.445], [1.42, 6.479, 17.132], [3.158, 2.831, 17.109], [1.372, 5.386, 15.627], [6.495, 7.3, 17.498], [8.679, 7.818, 18.736], [2.888, 5.444, 17.913], [8.036, 8.836, 16.23], [9.29, 10.032, 15.844], [10.405, 3.333, 17.126], [10.506, 9.234, 14.609], [5.075, 5.058, 19.095], [1.822, 9.917, 15.679], [8.394, 6.473, 14.753], [9.009, 3.149, 15.928]]}, "run_times": ["melt and quench of 2 cells with the learned potential PET-MAD, 64 runs (170 atoms): 3,289 to 6,056 s each on 4 vCPUs (AMD EPYC, Intel Xeon).", "r²SCAN relaxation, 127 runs (170 atoms): 133 to 1,243 s each on 16 vCPUs (AMD EPYC, Intel Xeon).", "HSE06 single point, 4 runs (170 atoms): 658 to 1,104 s each on 16 vCPUs (AMD EPYC, Intel Xeon)."]}